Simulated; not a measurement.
{"formula": "BaSbO2F", "space_group": "Cmcm", "property": "elastic stiffness", "method": {"name": "r²SCAN, from the stresses under small strains with the atoms relaxed, at 0 K", "program": "dft", "known_error": "In our tests of r²SCAN on semiconductors and insulators without moments, the bulk modulus was typically 6% from the measured one (167 crystals), and the shear modulus 4%, mostly too high (57)."}, "notes": ["The values leave out spin–orbit coupling.", "The remaining notes are on the crystal's structure and ground state.", "The gap in r²SCAN is typically 20 to 30% too narrow, by our tests."], "caution": "Some of these results are doubtful; see the notes after them.", "values": {"bulk_modulus_GPa": null, "shear_modulus_GPa": null, "young_modulus_GPa": null, "poisson_ratio": null, "elastically_stable": null, "elastic_constants_GPa": null, "density_g_per_cm3": 5.52}, "structure": {"cell": {"a": 5.56, "b": 12.583, "c": 5.328}, "sites": [["Ba", "4c", 0, 0.1456, 0.25], ["Sb", "4c", 0, 0.4282, 0.25], ["O", "8e", 0.2735, 0, 0], ["F", "4c", 0, 0.7573, 0.25]], "relaxed_in": "r²SCAN", "starting_structure": "a calculated one from the Open Quantum Materials Database"}, "ground_state": {"method": "r²SCAN", "program": "dft", "energy_above_hull_meV_per_atom": 86, "magnetic_order": "none"}, "notes_on_the_results": {"notes": ["A strain of about 1% moves atoms by up to 0.22 Å, too far for the stresses to be taken as linear in it, so there are no reliable elastic constants. The crystal is very soft along that motion, or unstable. Atoms of the site F move furthest, one of them roughly along a, under the strain ε₃ = +1%, ε₆ = −1.5% (x along a and y in the plane of a and b).", "A linear fit to the stresses all the same gives, in GPa, C₁₁ = 71.7, C₁₂ = 30.5, C₁₃ = 32.4, C₂₂ = 98.4, C₂₃ = 29.4, C₃₃ = 161, C₄₄ = −3.4, C₅₅ = 1.7, C₆₆ = −77.5 (atoms relaxed under strains of about 1%, x along a and y in the plane of a and b). By those the crystal would be mechanically unstable, but such a fit can't show that it is. These numbers may be far off, and don't count as results."]}, "run_times": {"this_property": ["r²SCAN relaxation in a fixed cell for the elastic constants, 6 runs (10 atoms, 120 k-points): from 8 s (6 steps) to 20 s (7 steps) on 16 vCPUs (Intel Xeon), summing to 89 s."]}}